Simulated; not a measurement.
{"film": "Mo", "face": "Mo(110)", "precursor": "MoCp(CO)2(NO)", "co_reactants": ["N2H4"], "abbreviations": {"CpH": "cyclopentadiene, C5H6", "Cp": "cyclopentadienyl, C5H5"}, "about": "A calculated cycle of thermal atomic layer deposition (ALD), in growth on one face of the film itself, so it says nothing of nucleation on another material. Its values are calculated, and use a measurement only where they say so. The precursor and the process may never have been tried, and volatility wasn't calculated. * marks an adsorbed species, (g) a gas and (s) a solid. Formulas show which atoms are joined, and no multiple bonds.", "caveat": "In rev-vdW-DF2's tests of this slab with Cl, CO and an adatom, a finer k-mesh than the energies' moved an energy of adsorption by up to 0.03 eV (1.5%), a wider cell (where the site was the same) by 0.02 eV (0.8%), and more held layers by 0.02 eV (0.9%), where the percentages are of those energies' mean size. ", "series": ["Thermal ALD on Mo(110) with N2H4, in which the metal's precursor changes", "Thermal ALD on Mo(110) from MoCp(CO)2(NO), in which the co-reactant changes", "Thermal ALD from MoCp(CO)2(NO) and N2H4, in which the film or its face changes"], "conditions": "MoCp(CO)2(NO) at 10 Pa for 2 s, then N2H4 at 100 Pa for 10 s, each followed by 5 s in vacuum.", "method": {"slab": "The slab was cut from the crystal at rev-vdW-DF2's lattice (a = 3.149 Å), and is 6.7 Å thick, with its lowest 50% of atoms held.", "dft": "Plane-wave PAW DFT in our DFT code. Each adsorbed fragment and each step was calculated alone on a slab about 11 to 14 Å wide. Learned potentials proposed poses and paths, and rev-vdW-DF2 gave the structures and the adsorbates' harmonic vibrations. r²SCAN+rVV10, optB88-vdW and RPBE are single points on those. optB88-vdW is close kin to rev-vdW-DF2, so their agreement shows little. RPBE has no dispersion, and can leave a molecule unbound on those structures, which acts as a false barrier to its landing, so its kinetics means little for bulky precursors.", "network": "The steps were listed by rule: the loss of each ligand, the scissions of small fragments, chosen transfers of H and of ligands, and the ways to volatile products. A step outside that list may be faster. A metal complex or silane that any of our cycles doses is taken only in the pose in which it lands, even where a step makes it on the face. Some have a form that is lower by 0.2 to about 2 eV, so such a step can be far too slow. A larger ligand breaks down only by the one or two routes that a rough search with the learned potential PET-MAD found easiest, and takes H in one order. That choice matters: for one Ru precursor, adding other cycles' carbon fragments cut the growth 7 to 600 times, and the precursor's own deposition thousands of times.", "rates": "Harmonic transition-state theory, on the adsorbates' own modes less a saddle's lowest, with those under 50 cm⁻¹ raised to that, and ideal gases with their full entropy. There's no tunnelling, and equivalent paths count once. Diffusion and a molecule's landing in its adsorbed state are assumed to have no barrier. An atom joins or leaves a solid, with no barrier, as a bare adatom. On a flat face a lone one usually lies well above the solid, so the last ligand may leave more easily at a real step or island. A metal atom can also do so with one of the face's O, as at a kink, and in a further run with one halogen. Either can give etching, which may or may not be real. Where DFT's layers of a compound film's own elements, or of Al or Zn, gather into islands, atoms also pass straight between those and the solids, which can speed etching as well as growth, though a step's values are a lone adatom's. Other atoms first have to leave theirs.", "simulation": "Our own mean-field rate equations, with 15 sites a nm² and nothing fitted to measurements, ran from the clean face for up to 100 cycles. Residues can go on building up for thousands, so even a growth that isn't marked as still changing may later fall, or stop. By-products never return, one with a metal, Si or B but no C or H leaves no faster than its vapour pressure in that functional allows (where it isn't also a reactant, and the calculated solids and 100 Pa of O2 can make it up; RPBE's is often many powers of ten above the others', and can give false etching), and the face keeps its structure. In a cycle, residues stay on top and block the face, and a solid that their chemical potentials favour is only noted. The precursor was also run by itself, on the steps that all its cycles on this face share, and once more with its metal's carbides, nitrides, oxides and phosphides free to grow and one atomic layer of the film within reach. Any carbon of its own can also become graphite, with no barrier, in a third such run, and in no other. In those three its own O, and its N except on a nitride, are crowded as its other fragments are. No other solid has a surface of its own, so the model can miss the growth of an oxide that ends a real window. The cycles ended sooner only where they repeated exactly, or were very slow to integrate. Any others are marked as still changing if their deposit varied by over 5% plus 0.005 atoms a nm² in the last 30, unless they swing. A swing's mean can depend on the time steps. Bare foreign adatoms that are under 1e-20 a site name no solid, unless the face also holds islands of them, or bare carbon chains.", "crowding": "A fragment's binding weakens as in DFT's layers of it, or of one with the same two or more atoms other than H, and steeply beyond the densest, which a small cell can make too sharp for a large ligand. Any other, and NH3, is raised by the layer's spreading pressure times its van der Waals footprint, and if it's volatile by at most its binding. Any attraction in DFT's layers is left out, unless single atoms gather into islands. A gas with a calculated vapour pressure counts as volatile above 1e-4 Pa, a sharp switch that can itself start or stop the growth. Only this cycle's own layers lend their curves, so another cycle on this face may crowd the same fragment differently. A molecule that may lie on top of the layer takes almost no room, so one that evaporates slowly can pile up past a layer. A metal complex's saddle is raised as its reactants are, and any other by the mean of its two sides. There are no hydrogen bonds between unlike species, so NH3 and H2O are hindered too much. In 5678 of our rev-vdW-DF2 calculations of a fragment or a saddle in a layer of another, made after this rule was chosen, the mean rise was 0.52 eV, and 0.80 eV by this rule, whose mean error was 0.50 eV (77% of the rises' mean size). 40% of those layers were of O, CO, Cl or F, and 75% on pure metals. A full layer can jam, since a step's products need their whole size in it, which can give a false lack of growth. Growth can be very sensitive to those sizes: making one residue 7% smaller cut one cycle's a hundredfold, and giving fragments that differ only in H their own sizes, in place of one, moved some onsets by over 200 K, in several functionals alike. The model also assumes that H crowds only H, that bare metal atoms crowd only each other, that a co-reactant's own O, N, halogen, Si, B, Al or Zn species crowd only each other (but for O beside a halide or oxide precursor), and that all the rest crowd each other. In DFT's layers those groups do crowd each other. The assumption stands in for a real layer's defects and for reactions on top of it, so the groups' amounts can add up to more than a real face holds. One further run has a single group. Where a layer was calculated in two cells, and its lone fragment binds more strongly in the wider one than in the narrower, that gain is left out, as is any smaller repulsion."}, "checks_against_measurements": ["This model missed our pass mark against published processes (70% of each outcome right, and temperatures within 50 K, better than guessing their median and 75% in order). So did an earlier version, whose cases guided its changes. It ran at its own doses, on flat faces, and is fitted to no case, but wasn't built blind to any. Growth counted, self-limited or not, at any temperature that the paper tried, unless one foreign solid stayed favoured. The figures are rev-vdW-DF2's. Its new cases are too few for a pass. Of 6 processes that grew the metal, it grew it in 3, but all of those are just old cases with one more dose. In 6 that grew an oxide or a nitride, it grew no metal, but nothing else either. For 7 precursors, its temperatures of decomposition were a mean 219 K from the published ones (42% of the absolute temperature; +162 K with its sign), or 120 K (23%; +40 K) if their carbon can become graphite, against 85 K for guessing their median. Many of the published ones are only upper bounds, and one is disputed. On the old cases, which are no test of the changes, it grew the metal in 19 of the 24 that did (RPBE in 4, and rev-vdW-DF2 in 2 if every adsorbate crowds every other), and wrongly in 3 of the 11 that didn't. It was off by 78 K (16%; +58 K) in 18 lowest reported temperatures of growth, against 47 K for guessing, and by 267 K (50%; +255 K) in 8 of decomposition, or 126 K (24%; +37 K) with graphite, against 86 K. Temperatures outside 50 to 650 °C count as those ends, and without graphite 9 of the 15 precursors didn't decompose below 650 °C. Most of the processes that grew the metal burn the ligands of Ru, Rh or Ir, and none confirms the model's growth from a chloride, or of a silicide or an aluminide.", "Against the tabulated enthalpies of 26 whole reactions of 12 precursors (halides, carbonyls and RuO₄), for each molecule of precursor, the mean absolute error was 1.57 eV (47% of the mean size) in rev-vdW-DF2, 1.59 (47%) in r²SCAN+rVV10, 1.94 (57%) in optB88-vdW and 1.76 (52%) in RPBE. Every one was too far uphill in every method, so the methods' spread doesn't show this error. VASP repeated three of them in all but RPBE, and was a further 0.05 to 0.36 eV uphill (2% to 13% of the error). In rev-vdW-DF2, 93 differences between them of over 0.3 eV (5.1 on average) were 15% off, and 95% had the right sign. So rev-vdW-DF2 missed our pass mark (0.5 eV and 15%). For 3 that burn two precursors' ligands, the mean absolute error was 5.53 eV (8.9% of the mean size) in rev-vdW-DF2, 4.46 (7.1%) in r²SCAN+rVV10, 5.67 (9.1%) in optB88-vdW and 4.88 (7.8%) in RPBE. So rev-vdW-DF2 missed our pass mark (the same).", "Against 15 barriers of small molecules on Ru, Rh, Ir and NiAl, derived from measurements (three are those of functionals that match molecular beams, one of them RPBE), the mean absolute error was 0.41 eV (46% of the mean size) in rev-vdW-DF2, 0.50 (55%) in r²SCAN+rVV10, 0.35 (39%) in optB88-vdW and 0.16 (18%) in RPBE. On average rev-vdW-DF2 put the 7 from the gas 0.56 eV (77%) too low, the 5 splittings on the surface 0.29 eV (31%) too low and the 3 recombinations 0.28 eV (22%) too high. In rev-vdW-DF2, 29 differences between them of over 0.2 eV (0.87 on average) were 58% off, and 86% had the right sign. So rev-vdW-DF2 missed our pass mark (0.2 eV and 25%, with differences under 50% off and 85% right in sign). RPBE met it. Trends between faces are barely tested. No measured case had a halogen, a precursor or a large ligand, or was on Mo or a silicide.", "Against 9 binding energies of H, O and small molecules on Ru, Rh and Ir, derived from measurements, the mean absolute error was 0.33 eV (29% of the mean size) in rev-vdW-DF2, 0.49 (43%) in r²SCAN+rVV10, 0.33 (29%) in optB88-vdW and 0.29 (25%) in RPBE. In rev-vdW-DF2, all of them were too strong. RPBE's error is mostly that of NH₃ and two alkanes, which it binds too weakly or not at all. In rev-vdW-DF2, 7 differences between them of over 0.2 eV (0.61 on average) were 25% off, and 100% had the right sign. So rev-vdW-DF2 missed our pass mark (0.2 eV and 25%, with differences under 50% off and 85% right in sign). Trends between faces are barely tested. No measured case had a halogen, a precursor or a large ligand, or was on Mo or a compound."], "this_network": {"fragments": 91, "steps": {"with a saddle": 134, "with no saddle on their lowest proposed path": 4, "with an estimated top": 7}, "layers": 18}, "how_steps_are_given": "Each functional's list is the reaction energy and the barrier (electronic, in eV), and log10 of the rate constant per second at 200, 300 and 400 °C. All are for the bare face, and count from reactants that lie apart, so crowding changes them. A rate is the constant times each reactant's coverage, and a landing's is for one site at its dose's pressure. The bonds and the prefactor are rev-vdW-DF2's, and the prefactor goes with the electronic barrier at 300 °C. The lists of fastest steps rank only scissions, chosen transfers and desorption, and not additions or most other reverse steps, which may be faster.", "cycle": {"simulation": "rev-vdW-DF2's at 425 °C", "outcome": "self-limited growth, with solid MoC favoured", "its last cycle's balance for each Mo atom, to two figures, without traces but with side reactions, which an endless supply of gas can make huge": "MoCp(CO)2(NO)(g) + 20 N2H4(g) → Mo(s) + 4 HCN(g) + 3 CO(g) + 40 H2(g) + 18 N2(g)", "route": "One closed route along that cycle's net flows, for one unit of Mo. Others run beside it, so its net reaction needn't be the balance.", "net": {"reaction": "MoCp(CO)2(NO)(g) + 3/2 N2H4(g) → Mo(s) + 4 HCN(g) + 3 CO(g) + 7/2 H2(g)", "electronic energy, and free energy at 200, 300 and 400 °C with each gas at 1 bar, in eV": {"rev-vdW-DF2": [6.48, -0.24, -1.39, -2.55], "r²SCAN+rVV10": [7.04, 0.32, -0.83, -1.98], "optB88-vdW": [6.04, -0.68, -1.83, -2.99], "RPBE": [5.45, -1.27, -2.42, -3.58]}, "agreement": "The functionals agree on the sign at 300 °C, where they differ by up to 1.59 eV, or 98% of its mean size.", "by_other_methods": {"about": "Enthalpy at 298 K, partly from measurement. The gases and the solid's free atoms are in each method, in Gaussians, with rev-vdW-DF2's vibrations. The atoms condense by their elements' measured enthalpies of sublimation (CRC Handbook, 2000), and a compound forms from its elements in rev-vdW-DF2. It has no spin–orbit coupling, whose lowering of a heavy atom would put deposition further downhill. No rate or simulation uses it. Against the tabulated enthalpies of 12 reductions of gaseous halides and oxides by H₂, the mean absolute error was 0.46 eV (20% of the mean size) in ωB97M-V, 0.55 (23%) in ωB97M(2) and 0.35 (15%) in CCSD(T). So ωB97M-V missed our pass mark (0.5 eV and 15%). On the 26 reactions by which the slabs' methods were checked, the mean absolute error was 0.72 eV (21% of the mean size) in ωB97M-V, 0.85 (25%) in ωB97M(2) and 0.32 (9.4%) in CCSD(T). On the 3 that burn ligands, the mean absolute error was 1.68 eV (2.7% of the mean size) in ωB97M-V, 1.68 (2.7%) in ωB97M(2) and 0.32 (2.1%) in CCSD(T) (on the 1 that gave a value). No scored case had Rh or Ir.", "enthalpy_at_25_°C_eV": {"CCSD(T)": 2.62, "ωB97M-V": 2.52, "ωB97M(2)": 3.29}}}, "doses": [{"dose": "MoCp(CO)2(NO)", "sum": "MoCp(CO)2(NO)(g) → Mo(s) + 3 CO(g) + 5/2 H2(g) + 2 C2* + N*", "steps": [{"step": "MoCp(CO)2(NO)(g) → MoCp(CO)2(NO)*", "rev-vdW-DF2": [-6.14, 0.0, 3.7, 3.7, 3.6], "r²SCAN+rVV10": [-6.77, 0.0, 3.7, 3.7, 3.6], "optB88-vdW": [-5.96, 0.0, 3.7, 3.7, 3.6], "RPBE": [-3.51, 0.0, 3.7, 3.7, 3.6]}, {"step": "MoCp(CO)2(NO)* → MoCpN(CO)2* + O*, with no saddle by assumption", "note": "Many starts of MoCp(CO)2(NO)* fell apart as they relaxed on the learned potential PET-MAD, so the simulation lets it split and rejoin with no saddle, beside any path that has one. DFT didn't test that.", "reaction_energy_eV": {"rev-vdW-DF2": -3.84, "r²SCAN+rVV10": -4.08, "optB88-vdW": -3.86, "RPBE": -3.71}}, {"step": "MoCpN(CO)2* → MoCpN(CO)* + CO*", "rev-vdW-DF2": [0.58, 1.05, 2.3, 4.2, 5.6], "r²SCAN+rVV10": [0.51, 1.08, 2.0, 4.0, 5.4], "optB88-vdW": [0.52, 1.01, 2.7, 4.6, 5.9], "RPBE": [0.33, 0.98, 3.0, 4.9, 6.1], "bonds_at_the_saddle": "Mo–C 2.70 Å", "log10_prefactor": 13.5}, {"step": "MoCpN(CO)* → MoCpN* + CO*", "rev-vdW-DF2": [0.7, 0.82, 4.5, 6.0, 7.1], "r²SCAN+rVV10": [0.72, 0.92, 3.4, 5.2, 6.4], "optB88-vdW": [0.74, 0.75, 5.2, 6.7, 7.7], "RPBE": [0.97, 0.97, 4.1, 5.8, 7.0], "bonds_at_the_saddle": "Mo–C 2.83 Å", "log10_prefactor": 13.2}, {"step": "MoCpN* → Mo(Cp)* + N*", "rev-vdW-DF2": [0.36, 0.99, 2.7, 4.6, 5.8], "r²SCAN+rVV10": [0.37, 1.02, 2.4, 4.3, 5.6], "optB88-vdW": [0.39, 0.96, 3.0, 4.8, 6.1], "RPBE": [0.41, 0.93, 3.3, 5.1, 6.3], "bonds_at_the_saddle": "Mo–N 3.02 Å", "log10_prefactor": 13.3}, {"step": "Mo(Cp)* → Mo* + (Cp)*", "rev-vdW-DF2": [-0.03, 0.15, 11.0, 11.3, 11.5], "r²SCAN+rVV10": [-0.05, 0.18, 10.7, 11.1, 11.3], "optB88-vdW": [-0.07, 0.11, 11.4, 11.7, 11.9], "RPBE": [-0.12, 0.11, 11.4, 11.6, 11.8], "bonds_at_the_saddle": "Mo–C 3.27 Å", "log10_prefactor": 12.6}, {"step": "(Cp)* → CHCHCHCHCH*", "rev-vdW-DF2": [-0.53, 0.63, 6.7, 7.8, 8.6], "r²SCAN+rVV10": [-0.61, 0.65, 6.6, 7.7, 8.5], "optB88-vdW": [-0.52, 0.66, 6.4, 7.6, 8.4], "RPBE": [-0.46, 0.69, 6.2, 7.4, 8.2], "bonds_at_the_saddle": "C–C 2.00 Å", "log10_prefactor": 13.4}, {"step": "CHCHCHCHCH* → CHCHCCHCH* + H*", "rev-vdW-DF2": [-0.44, 0.43, 10.5, 11.0, 11.4], "r²SCAN+rVV10": [-0.53, 0.4, 10.7, 11.2, 11.6], "optB88-vdW": [-0.42, 0.48, 9.9, 10.5, 11.0], "RPBE": [-0.38, 0.49, 9.8, 10.5, 10.9], "bonds_at_the_saddle": "C–H 1.54 Å", "log10_prefactor": 14.8}, {"step": "CHCHCCHCH* → CHCHC* + C2H2*", "rev-vdW-DF2": [-0.74, 0.59, 7.0, 8.1, 8.9], "r²SCAN+rVV10": [-0.89, 0.61, 6.8, 7.9, 8.7], "optB88-vdW": [-0.68, 0.65, 6.4, 7.6, 8.4], "RPBE": [-0.75, 0.61, 6.9, 8.0, 8.8], "bonds_at_the_saddle": "C–C 1.98 Å", "log10_prefactor": 13.3}, {"step": "CHCHC* → CHC* + CH*", "rev-vdW-DF2": [-0.91, 0.38, 9.2, 9.9, 10.3], "r²SCAN+rVV10": [-1.03, 0.37, 9.4, 10.0, 10.4], "optB88-vdW": [-0.91, 0.4, 9.0, 9.7, 10.2], "RPBE": [-0.94, 0.39, 9.2, 9.8, 10.3], "bonds_at_the_saddle": "C–C 1.86 Å", "log10_prefactor": 13.2}, {"step": "C2H2* → CHC* + H*", "rev-vdW-DF2": [-0.03, 1.07, 3.5, 5.3, 6.5], "r²SCAN+rVV10": [-0.08, 1.12, 3.0, 4.8, 6.1], "optB88-vdW": [-0.01, 1.1, 3.2, 5.0, 6.3], "RPBE": [0.01, 1.12, 3.0, 4.9, 6.2], "bonds_at_the_saddle": "C–H 1.69 Å", "log10_prefactor": 14.7}, {"step": "CHC* → C2* + H*", "times": "2", "rev-vdW-DF2": [-0.15, 1.0, 3.8, 5.5, 6.6], "r²SCAN+rVV10": [-0.21, 1.02, 3.6, 5.3, 6.5], "optB88-vdW": [-0.14, 1.05, 3.3, 5.1, 6.3], "RPBE": [-0.1, 1.05, 3.3, 5.0, 6.3], "bonds_at_the_saddle": "C–H 1.39 Å", "log10_prefactor": 14.3}, {"step": "CH* → C* + H*", "rev-vdW-DF2": [-0.01, 1.11, 2.3, 4.2, 5.5], "r²SCAN+rVV10": [-0.03, 1.18, 1.5, 3.5, 4.9], "optB88-vdW": [0.04, 1.17, 1.6, 3.6, 5.0], "RPBE": [0.16, 1.24, 0.9, 3.0, 4.5], "bonds_at_the_saddle": "C–H 1.53 Å", "log10_prefactor": 13.9}, {"step": "C* + O* → CO*", "rev-vdW-DF2": [1.73, 2.56, -13.8, -9.0, -5.7], "r²SCAN+rVV10": [1.88, 2.79, -16.1, -11.0, -7.4], "optB88-vdW": [1.71, 2.54, -13.5, -8.8, -5.5], "RPBE": [1.4, 2.42, -12.3, -7.8, -4.7], "bonds_at_the_saddle": "C–O 1.88 Å", "log10_prefactor": 13.5}, {"step": "CO* → CO(g)", "times": "3", "rev-vdW-DF2": [1.97, 1.97, -4.7, -1.1, 1.4], "r²SCAN+rVV10": [2.17, 2.17, -6.7, -2.8, -0.1], "optB88-vdW": [1.91, 1.91, -4.0, -0.5, 1.8], "RPBE": [1.45, 1.45, 0.9, 3.5, 5.3], "log10_prefactor": 16.2}, {"step": "2 H* → H2*, with no saddle by assumption", "times": "5/2", "note": "Many starts of H2* fell apart as they relaxed on the learned potential PET-MAD, so the simulation lets it split and rejoin with no saddle, beside any path that has one. DFT didn't test that.", "reaction_energy_eV": {"rev-vdW-DF2": 1.01, "r²SCAN+rVV10": 1.13, "optB88-vdW": 0.99, "RPBE": 0.95}}, {"step": "H2* → H2(g)", "times": "5/2", "rev-vdW-DF2": [0.4, 0.4, 10.5, 11.1, 11.6], "r²SCAN+rVV10": [0.49, 0.49, 9.5, 10.3, 10.9], "optB88-vdW": [0.35, 0.35, 11.0, 11.6, 11.9], "RPBE": [0.21, 0.21, 12.6, 12.8, 13.0], "log10_prefactor": 14.7}, {"step": "Mo* → Mo(s)", "reaction_energy_eV": {"rev-vdW-DF2": -1.12, "r²SCAN+rVV10": -1.18, "optB88-vdW": -1.03, "RPBE": -0.99}}]}, {"dose": "N2H4", "sum": "3/2 N2H4(g) + 2 C2* + N* → 4 HCN(g) + H2(g)", "steps": [{"step": "N2H4(g) → N2H4*", "times": "3/2", "rev-vdW-DF2": [-1.73, 0.0, 5.2, 5.1, 5.1], "r²SCAN+rVV10": [-1.88, 0.0, 5.2, 5.1, 5.1], "optB88-vdW": [-1.71, 0.0, 5.2, 5.1, 5.1], "RPBE": [-0.91, 0.0, 5.2, 5.1, 5.1]}, {"step": "N2H4* → NH2NH* + H*", "times": "3/2", "rev-vdW-DF2": [-1.25, 0.58, 8.2, 9.0, 9.6], "r²SCAN+rVV10": [-1.34, 0.59, 8.1, 8.9, 9.5], "optB88-vdW": [-1.24, 0.63, 7.7, 8.6, 9.2], "RPBE": [-1.12, 0.69, 7.0, 8.0, 8.7], "bonds_at_the_saddle": "N–H 1.30 Å", "log10_prefactor": 14.1}, {"step": "NH2NH* → NHNH* + H*", "times": "3/2", "rev-vdW-DF2": [-0.79, 0.97, 5.1, 6.6, 7.6], "r²SCAN+rVV10": [-0.88, 1.0, 4.8, 6.3, 7.4], "optB88-vdW": [-0.76, 1.02, 4.6, 6.1, 7.3], "RPBE": [-0.65, 1.1, 3.8, 5.5, 6.7], "bonds_at_the_saddle": "N–H 1.45 Å", "log10_prefactor": 15.1}, {"step": "NHNH* → 2 NH*", "times": "3/2", "rev-vdW-DF2": [-2.44, 0.22, 11.5, 11.9, 12.1], "r²SCAN+rVV10": [-2.61, 0.25, 11.3, 11.7, 12.0], "optB88-vdW": [-2.48, 0.2, 11.8, 12.1, 12.3], "RPBE": [-2.42, 0.23, 11.4, 11.8, 12.1], "bonds_at_the_saddle": "N–N 1.80 Å", "log10_prefactor": 13.9}, {"step": "C2* → 2 C*", "times": "2", "rev-vdW-DF2": [0.13, 1.78, -5.2, -2.0, 0.3], "r²SCAN+rVV10": [0.1, 1.82, -5.6, -2.3, 0.1], "optB88-vdW": [0.21, 1.78, -5.1, -1.9, 0.4], "RPBE": [0.35, 1.74, -4.7, -1.5, 0.7], "bonds_at_the_saddle": "C–C 2.06 Å", "log10_prefactor": 13.7}, {"step": "NH* → H* + N*", "times": "3", "rev-vdW-DF2": [-0.2, 1.16, 2.6, 4.5, 5.9], "r²SCAN+rVV10": [-0.25, 1.21, 2.1, 4.1, 5.5], "optB88-vdW": [-0.2, 1.22, 2.0, 4.0, 5.4], "RPBE": [-0.2, 1.19, 2.4, 4.3, 5.7], "bonds_at_the_saddle": "N–H 1.30 Å", "log10_prefactor": 14.8}, {"step": "C* + N* → CN*", "times": "4", "rev-vdW-DF2": [0.51, 1.96, -7.7, -4.1, -1.5], "r²SCAN+rVV10": [0.58, 2.09, -9.1, -5.2, -2.5], "optB88-vdW": [0.52, 1.95, -7.5, -4.0, -1.4], "RPBE": [0.43, 1.84, -6.4, -3.0, -0.6], "bonds_at_the_saddle": "C–N 1.88 Å", "log10_prefactor": 13.2}, {"step": "CN* + H* → HCN*", "times": "4", "rev-vdW-DF2": [0.12, 1.24, 0.5, 2.8, 4.4], "r²SCAN+rVV10": [0.18, 1.32, -0.4, 2.1, 3.8], "optB88-vdW": [0.11, 1.25, 0.4, 2.7, 4.3], "RPBE": [0.08, 1.24, 0.5, 2.8, 4.4], "bonds_at_the_saddle": "C–H 1.65 Å", "log10_prefactor": 13.7}, {"step": "HCN* → HCN(g)", "times": "4", "rev-vdW-DF2": [3.36, 3.36, -18.3, -12.1, -7.8], "r²SCAN+rVV10": [3.65, 3.65, -21.4, -14.7, -10.0], "optB88-vdW": [3.23, 3.23, -16.9, -11.0, -6.8], "RPBE": [2.58, 2.58, -9.9, -5.2, -1.9], "log10_prefactor": 17.4}, {"step": "2 H* → H2*, with no saddle by assumption", "values": "as above"}, {"step": "H2* → H2(g)", "values": "as above"}]}]}, "competing_reactions": {"fastest_steps_of_each_reactant_and_ligand": {"MoCp(CO)2(NO)*": [{"step": "MoCp(CO)2(NO)* → MoCpN(CO)2* + O*, with no saddle by assumption", "values": "as above"}, {"step": "MoCp(CO)2(NO)* → MoCp(CO)(NO)* + CO*", "rev-vdW-DF2": [-0.04, 0.55, 7.5, 8.5, 9.2], "r²SCAN+rVV10": [-0.13, 0.54, 7.6, 8.6, 9.3], "optB88-vdW": [-0.08, 0.53, 7.6, 8.6, 9.3], "RPBE": [-0.17, 0.59, 7.0, 8.1, 8.9], "bonds_at_the_saddle": "Mo–C 2.58 Å", "log10_prefactor": 13.3}, {"step": "MoCp(CO)2(NO)* → MoCp(CO)2* + NO*", "rev-vdW-DF2": [-0.37, 0.52, 7.4, 8.3, 9.0], "r²SCAN+rVV10": [-0.49, 0.51, 7.4, 8.4, 9.0], "optB88-vdW": [-0.37, 0.53, 7.2, 8.2, 8.9], "RPBE": [-0.38, 0.55, 7.0, 8.0, 8.7], "bonds_at_the_saddle": "Mo–O 2.92 Å", "log10_prefactor": 12.8}, {"step": "MoCp(CO)2(NO)* → MoCp(CO)2(NO)(g)", "rev-vdW-DF2": [6.14, 6.14, -44.8, -33.3, -25.3], "r²SCAN+rVV10": [6.77, 6.77, -51.5, -38.9, -30.0], "optB88-vdW": [5.96, 5.96, -42.8, -31.7, -23.9], "RPBE": [3.51, 3.51, -16.7, -10.2, -5.6], "log10_prefactor": 20.7}], "N2H4*": [{"step": "N2H4* → 2 NH2*", "rev-vdW-DF2": [-2.65, 0.28, 11.2, 11.6, 11.9], "r²SCAN+rVV10": [-2.78, 0.39, 10.0, 10.7, 11.1], "optB88-vdW": [-2.7, 0.24, 11.6, 12.0, 12.2], "RPBE": [-2.57, 0.27, 11.3, 11.7, 12.0], "bonds_at_the_saddle": "N–N 1.79 Å", "log10_prefactor": 14.1}, {"step": "N2H4* → NH2NH* + H*", "values": "as above"}, {"step": "N2H4* → N2H4(g)", "rev-vdW-DF2": [1.73, 1.73, -0.6, 2.5, 4.6], "r²SCAN+rVV10": [1.88, 1.88, -2.1, 1.2, 3.5], "optB88-vdW": [1.71, 1.71, -0.3, 2.6, 4.7], "RPBE": [0.91, 0.91, 8.2, 9.7, 10.7], "log10_prefactor": 17.7}], "(Cp)*": [{"step": "(Cp)* → CHCHCHCHCH*", "values": "as above"}, {"step": "(Cp)* → cyclo[CCHCHCHCH]* + H*", "rev-vdW-DF2": [-0.31, 0.75, 6.2, 7.3, 8.2], "r²SCAN+rVV10": [-0.41, 0.75, 6.2, 7.4, 8.2], "optB88-vdW": [-0.29, 0.8, 5.7, 6.9, 7.8], "RPBE": [-0.27, 0.78, 5.9, 7.1, 8.0], "bonds_at_the_saddle": "C–H 1.51 Å", "log10_prefactor": 14.0}], "CO*": [{"step": "CO* → C* + O*", "rev-vdW-DF2": [-1.73, 0.83, 3.9, 5.4, 6.4], "r²SCAN+rVV10": [-1.88, 0.9, 3.1, 4.7, 5.8], "optB88-vdW": [-1.71, 0.82, 4.0, 5.4, 6.4], "RPBE": [-1.4, 1.03, 1.8, 3.6, 4.9], "bonds_at_the_saddle": "C–O 1.88 Å", "log10_prefactor": 12.7}, {"step": "CO* → CO(g)", "values": "as above"}], "NO*": [{"step": "NO* → N* + O*", "note": "Its lowest proposed path had no saddle. Any further barrier is the height of a pose on that path over the lowest one.", "rev-vdW-DF2": [-3.16, 0.0, 13.0, 13.1, 13.1], "r²SCAN+rVV10": [-3.37, 0.0, 13.0, 13.1, 13.1], "optB88-vdW": [-3.22, 0.0, 13.0, 13.1, 13.1], "RPBE": [-3.12, 0.0, 13.0, 13.1, 13.1], "log10_prefactor": 13.1}, {"step": "NO* → NO(g)", "rev-vdW-DF2": [3.82, 3.82, -23.5, -16.5, -11.5], "r²SCAN+rVV10": [3.96, 3.96, -24.9, -17.7, -12.6], "optB88-vdW": [3.8, 3.8, -23.2, -16.2, -11.4], "RPBE": [2.97, 2.97, -14.3, -8.9, -5.1], "log10_prefactor": 17.2}]}, "the_precursor_alone": {"about": "One dose and purge of the precursor on the clean face at 400 °C, in rev-vdW-DF2's simulation.", "gases_given_off_less_taken_up_per_nm2": {"MoCp(CO)2(NO)(g)": -2.1, "CO(g)": 1.9, "H2(g)": 0.34, "N2(g)": 0.014, "HCN(g)": 0.0063}, "left_on_each_nm2": {"O*": 2.4, "MoCpN(CO)*": 1.9, "C2*": 0.4, "C*": 0.21, "N*": 0.11}, "one_of_its_routes": "MoCp(CO)2(NO)(g) → MoCpN(CO)* + CO(g) + O*", "steps": [{"step": "MoCp(CO)2(NO)(g) → MoCp(CO)2(NO)*", "values": "as above"}, {"step": "MoCp(CO)2(NO)* → MoCpN(CO)2* + O*, with no saddle by assumption", "values": "as above"}, {"step": "MoCpN(CO)2* → MoCpN(CO)* + CO*", "values": "as above"}, {"step": "CO* → CO(g)", "values": "as above"}]}, "by_thermodynamics": {"about": "Each reactant's most favourable overall reaction by itself or with the film, whatever its rate, among the calculated solids and this network's gases, by rev-vdW-DF2's free energy at 300 °C.", "MoCp(CO)2(NO)": {"reaction": "33/2 Mo(s) + MoCp(CO)2(NO)(g) → 7 Mo2C(s) + Mo2N(s) + 3/2 MoO2(s) + 5/2 H2(g)", "electronic energy, and free energy at 200, 300 and 400 °C with each gas at 1 bar, in eV": {"rev-vdW-DF2": [-10.91, -11.78, -11.79, -11.84], "r²SCAN+rVV10": [-10.81, -11.68, -11.7, -11.74], "optB88-vdW": [-10.86, -11.73, -11.75, -11.79], "RPBE": [-6.62, -7.49, -7.5, -7.54]}, "agreement": "The functionals agree on the sign at 300 °C, where they differ by up to 4.29 eV, or 40% of its mean size."}, "N2H4": {"reaction": "4 Mo(s) + N2H4(g) → 2 Mo2N(s) + 2 H2(g)", "electronic energy, and free energy at 200, 300 and 400 °C with each gas at 1 bar, in eV": {"rev-vdW-DF2": [-2.49, -3.43, -3.52, -3.62], "r²SCAN+rVV10": [-2.29, -3.23, -3.32, -3.42], "optB88-vdW": [-2.59, -3.53, -3.63, -3.73], "RPBE": [-1.28, -2.22, -2.32, -2.42]}, "agreement": "The functionals agree on the sign at 300 °C, where they differ by up to 1.31 eV, or 41% of its mean size."}}, "decomposition_in_the_gas": {"method": "Single points in Gaussian bases in our DFT code, on PBE0-D3(BJ) structures, for the single steps that a search with the learned potential OrbMol-v2 found likeliest. Saddles have transition-state theory's rates, and bonds that break without one a ceiling, from rejoining at every collision. The rates are for 10 Pa of the vapour in 100 Pa of N2, and are forward ones alone, so less is lost where the products rejoin. Surfaces, chains and routes of several steps aren't counted, and can be far faster. Against 5 measured rates of silanes' and aluminium alkyls' eliminations at high pressure, the rates were off by a mean factor of 18.1 in ωB97M-V, 19.8 in PBE0-D3(BJ) and 86.0 in r²SCAN-D4. As free-energy barriers, in ωB97M-V, 8 differences between them of over 0.2 eV (0.68 on average) were 29% off, and 100% had the right sign. So ωB97M-V missed our pass mark (tenfold, with differences under 50% off and 85% right in sign). No transition metal's rate was checked, nor the slowing at low pressure. These rates aren't in the simulation.", "MoCp(CO)2(NO)": {"fastest_at_400_°C": "MoCp(CO)2(NO) → MoCp(CO)(NO) + CO", "log10 of a ceiling on the calculated channels' forward rate per second at 200, 300 and 400 °C": {"ωB97M-V": [-3.8, 0.0, 2.7], "PBE0-D3(BJ)": [-7.1, -2.7, 0.4], "r²SCAN-D4": [-8.1, -3.5, -0.3], "ωB97M(2)": [-5.1, -1.0, 1.8], "CCSD(T)": [-4.5, -0.5, 2.2]}}, "N2H4": {"fastest_at_400_°C": "N2H4 → 2 NH2", "doubts": ["The total lacks N2H4 → NHNH + H2, which has no rate but may be faster."], "log10 of a ceiling on the calculated channels' forward rate per second at 200, 300 and 400 °C": {"ωB97M-V": [-16.7, -11.6, -8.0], "PBE0-D3(BJ)": [-16.1, -11.1, -7.6], "r²SCAN-D4": [-13.5, -9.0, -5.9], "ωB97M(2)": [-16.8, -11.7, -8.1], "CCSD(T)": [-15.6, -10.7, -7.3]}}}}, "simulated_growth": {"about": "Simulated every 25 °C. Growth is the metal's atoms a nm² in the last cycle, and counts from 0.15. It's unlimited, as in chemical vapour deposition, if it's over 30 or if a dose of the precursor by itself still deposits over a quarter as much after 200 to 1,900 s of it, on the shared steps, which lack any traps or routes that this cycle's add. That deposit may then still be changing, by tenfold or more. What one reactant deposits otherwise is named at about that share, and etching is a net loss of the metal. Such rates assume an endless supply of gas. Self-limited growth needn't be saturated, since the cycle may clear the residues that stop a reactant by itself. A window is where growth is self-limited, the metal's share of the deposit is within 9 at.% of the film's, the precursor doesn't go on depositing with its residues, and no foreign solid is named. One is named only if it's favoured at the end of every dose (in unlimited growth, of the precursor's), among the elements and the incomplete set of compounds, nearly all binary, that were calculated. The face also has to hold over one atom a nm² of each of its foreign elements, even if only in whole ligands, so a solid may be favoured within a window too. Of several, the one that gains most for each of its atoms is named, though another may be more stable. Wherever growth passed those tests as self-limited, up to five cycles were also run with the precursor's dose 100 times as long, and likewise with that of any co-reactant with Al or Zn. The precursor's part of a deposit is its metal, and that co-reactant's is all the rest. Unless that part was then under 4.5 atoms a nm², or under 7.5 times the usual growth, whole runs followed with the dose 10 and 100 times as long, and one that swings gives its mean. A rise from one length to the next is steep if each usual dose's length adds over 0.15 atoms a nm², and over a quarter of the usual growth. Growth doesn't count as self-limited where that part passes 45 atoms a nm² (80 for the precursor on a metal, with a co-reactant of Si or B, or with one of Al or Zn where the precursor alone deposits under 0.15) with or after a steep rise, even if it then levels off. Where the hundredfold dose gave under 45, but over 13.5 and over 22.5 times the usual growth, a dose 1,000 times as long was run too, which counts only if its own rise is steep. All those runs start from the clean face, which a longer dose can poison sooner, so a rise can be missed. The amounts are given up to 400 °C, and not for the further runs. All four functionals put every checked deposition from a halide, a carbonyl or RuO4 too far uphill, by about half of its enthalpy's mean size, so a lack of growth, or etching, may be false even where they agree.", "doubt": "The precursor's carbon has no sink in the model's main runs, so any that stays shuts the face, and limits the growth by assumption. A lack of deposition by the precursor alone, or a window's upper end, is therefore no sign that it's stable. In the other limit, if its carbon can also become graphite with no barrier, which may be too easy, the precursor alone first goes on depositing at 575 °C in rev-vdW-DF2. Only bare C atoms and chains become graphite, so any other fragments can jam the face, and delay that by over 100 K. Near or below the simulated amounts of NH*, N* and O*, DFT's layers rebuild the face or react, so their saturation is unsure, and a real face may go on reacting.", "rev-vdW-DF2": {"outcomes": {"50 °C": "no growth of Mo, with solid C favoured", "75 °C": "no growth of Mo, with solid MoN favoured", "100 to 375 °C": "no growth of Mo, with solid C favoured", "400 °C": "no growth of Mo, with solid MoN favoured", "425 to 650 °C": "self-limited growth, with solid MoC favoured"}, "°C": [100, 150, 200, 250, 300, 350, 400], "Mo in a cycle": [0, 0, 0, 0, 0, 0, 0.14], "Mo from the precursor alone, with no sink for its carbon": [0, 0, 0, 0, 0, 0, 0], "Mo from the precursor alone, if its residues can form solids, and its carbon graphite, with no barrier": [0, 0, 0, 0, 0, 0, 0], "still_changing_in_the_last_cycle": "375 to 400 °C", "earlier_cycles_that_did_grow_where_the_last_doesn't,_if_ten_or_more": {"375 °C": 55, "400 °C": 89}, "C left in broken ligands by its first dose": [0, 0, 0, 0, 0.03, 0.19, 1.0], "at_400_°C_where_the_cycles_give_no_growth": {"left_on_each_nm2": {"O*": 13, "N*": 9.2, "CN*": 0.61, "C*": 0.14}}}, "r²SCAN+rVV10": {"outcomes": {"50 to 400 °C": "no growth of Mo, with solid C favoured", "425 to 475 °C": "no growth of Mo, with solid MoN favoured", "500 to 650 °C": "self-limited growth, with solid MoC favoured"}, "°C": [100, 150, 200, 250, 300, 350, 400], "Mo in a cycle": [0, 0, 0, 0, 0, 0, 0], "Mo from the precursor alone, with no sink for its carbon": [0, 0, 0, 0, 0, 0, 0], "Mo from the precursor alone, if its residues can form solids, and its carbon graphite, with no barrier": [0, 0, 0, 0, 0, 0, 0], "still_changing_in_the_last_cycle": "425 to 475 °C", "C left in broken ligands by its first dose": [0, 0, 0, 0, 0.0051, 0.04, 0.24], "at_400_°C_where_the_cycles_give_no_growth": {"left_on_each_nm2": {"N*": 11, "O*": 2.5, "MoCpN(CO)*": 2.2}, "most_limiting_step": "The face is still slowly filling with C, N and O, of which the doses remove less than they bring."}}, "optB88-vdW": {"outcomes": {"50 to 375 °C": "no growth of Mo, with solid C favoured", "400 to 450 °C": "self-limited growth, with solid C favoured", "475 to 600 °C": "self-limited growth, with solid MoC favoured", "625 to 650 °C": "self-limited growth, with solid Mo2C favoured"}, "°C": [100, 150, 200, 250, 300, 350, 400], "Mo in a cycle": [0, 0, 0, 0, 0, 0.08, 0.25], "Mo from the precursor alone, with no sink for its carbon": [0, 0, 0, 0, 0, 0, 0], "Mo from the precursor alone, if its residues can form solids, and its carbon graphite, with no barrier": [0, 0, 0, 0, 0, 0, 0], "still_changing_in_the_last_cycle": "350 to 400 °C", "earlier_cycles_that_did_grow_where_the_last_doesn't,_if_ten_or_more": {"375 °C": 81}, "C left in broken ligands by its first dose": [0, 0, 0, 0, 0.039, 0.21, 0.89], "at_375_°C_where_the_cycles_give_no_growth": {"left_on_each_nm2": {"O*": 12, "N*": 9.2, "CN*": 0.61, "C2*": 0.43}}}, "RPBE": {"outcomes": {"50 °C": "no growth of Mo, with solid Mo2C favoured", "75 to 100 °C": "no growth of Mo, with solid MoN favoured", "125 to 550 °C": "no growth of Mo, with solid C favoured", "575 to 600 °C": "self-limited growth, with solid C favoured", "625 to 650 °C": "self-limited growth, with solid Mo2C favoured"}, "°C": [100, 150, 200, 250, 300, 350, 400], "Mo in a cycle": [0, 0, 0, 0, 0, 0, 0], "Mo from the precursor alone, with no sink for its carbon": [0, 0, 0, 0, 0, 0, 0], "Mo from the precursor alone, if its residues can form solids, and its carbon graphite, with no barrier": [0, 0, 0, 0, 0, 0, 0], "still_changing_in_the_last_cycle": "400 °C", "C left in broken ligands by its first dose": [0, 0, 0, 0.0097, 0.096, 0.54, 2.1], "at_400_°C_where_the_cycles_give_no_growth": {"left_on_each_nm2": {"N*": 8.0, "C2*": 6.7, "C*": 0.55, "O*": 0.12}, "most_limiting_step": "CN* + H* → HCN*, in the dose and purge of N2H4. Its barrier on the bare face is 1.24 eV. Made ten times faster both ways, it raises the growth a few cycles later from 0.0011 to 0.0082, the most of 1 tried that pile up no residue. Over the last 20 of 200 more cycles the mean growth is 0.0082 with that haste, and 7.2e-06 without."}}, "rev-vdW-DF2, if every adsorbate crowds every other": {"50 to 525 °C": "no growth of Mo, with solid C favoured", "550 °C": "self-limited growth, with solid C favoured", "575 °C": "self-limited growth, with solid MoN favoured", "600 to 650 °C": "self-limited growth, with solid Mo2N favoured"}}, "one_simulated_cycle": {"about": "Cycle 100 of rev-vdW-DF2's simulation at 425 °C, on each nm². Only the largest amounts are given.", "doses": [{"dose": "MoCp(CO)2(NO)", "gases_given_off_less_taken_up": {"CO(g)": 1.3, "N2(g)": 1.1, "H2(g)": 1.1, "MoCp(CO)2(NO)(g)": -0.43, "HCN(g)": 0.042}, "left_after_its_purge": {"O*": 9.7, "N*": 8.2, "C2*": 1.8, "C*": 0.53, "CN*": 0.15}}, {"dose": "N2H4", "gases_given_off_less_taken_up": {"H2(g)": 16, "N2H4(g)": -8.5, "N2(g)": 6.8, "HCN(g)": 1.7, "CO(g)": 0.015}, "left_after_its_purge": {"O*": 9.7, "N*": 8.6, "CN*": 1.5, "C*": 0.39, "C2*": 0.38}}]}, "simulated_window_up_to_400_°C": {"rev-vdW-DF2": "none", "r²SCAN+rVV10": "none", "optB88-vdW": "none", "RPBE": "none", "agreement": "No functional has one.", "rev-vdW-DF2, if every adsorbate crowds every other": "none", "self-limited growth, without the window's other conditions": {"rev-vdW-DF2": "none", "r²SCAN+rVV10": "none", "optB88-vdW": "400 °C", "RPBE": "none"}}}